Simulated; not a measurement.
{"formula": "Ca4SbPO", "space_group": "I4mm", "property": "lattice thermal conductivity", "of": {"temperature_K": 300}, "method": {"name": "the phonons' Boltzmann equation with three-phonon, four-phonon and isotope scattering, and wave-like tunnelling between branches, on forces from r²SCAN", "program": "The DFT code, phono3py 4.13 and FourPhonon 1.3, with our own scripts for the force constants", "known_error": "In our test of r²SCAN near 300 K on 44 crystals that are bonded in three dimensions, it lay typically 13% above single crystals' measured values and 50% above polycrystals', and one in ten was off by a factor of 2."}, "notes": ["Sb and P are ordered here on sites with like surroundings, over which a real sample may mix them at random. The conductivity is the ordered model's. Scattering by disorder is left out, so the disordered alloy's may be several times lower, above all where it mixes unlike masses.", "The conductivity is a mean over directions, for the perfect lattice as it is at 0 K, whether or not that survives to this temperature.", "The force constants were fitted to the forces in 148 randomly displaced supercells, with Born charges found by perturbation theory with r²SCAN.", "The strongest bonds set the cubic forces' share, which says little of a loosely held atom.", "The carriers' medians are weighted by the heat that each mode carries, and that of the free path needn't be the product of the other two. These medians follow whichever modes still carry the heat, so more scattering can raise them.", "Branches are counted from the lowest at each wavevector.", "The phonons' mesh has 1,350 wavevectors, and a listed mode's share of the heat is that of all its equivalent wavevectors together. The modes nearest Γ also stand for the longer waves that the mesh misses, so their shares, and those of the lowest frequencies, depend on the mesh.", "Tunnelling between branches is in the conductivity, and is left out of the shares of the heat and of the medians.", "An element's sites are numbered in the order in which the structure lists them.", "Wavevectors q are in the reciprocal axes of the conventional cell.", "The values leave out spin–orbit coupling.", "The remaining notes are on the crystal's structure and ground state.", "The gap in r²SCAN is typically 20 to 30% too narrow, by our tests.", "With spin–orbit coupling a gap in r²SCAN is usually too narrow, so it needn't be nearer the real one than the gap without."], "values": {"conductivity_W_per_m_K": 2.7, "conductivity_by_axis_W_per_m_K": {"a": 3.0, "b": 3.0, "c": 2.3}, "isotopically_pure_conductivity_W_per_m_K": 2.8, "conductivity_in_100_nm_grains_W_per_m_K": 2.0, "conductivity_by_axis_within_one_100_nm_grain_W_per_m_K": {"a": 2.2, "b": 2.2, "c": 1.5}, "frequency_below_which_heat_is_carried_in_100_nm_grains_cm-1": {"50%": 68, "90%": 299}, "percent_of_heat_by_the_lowest_three_branches_in_100_nm_grains": 58, "lattice_thermal_diffusivity_mm2_per_s": 1.7, "isochoric_heat_capacity_MJ_per_m3_K": 1.59, "heat_carriers": {"median_free_path_nm": 30, "median_speed_km_per_s": 3.1, "median_lifetime_ps": 9.3, "percent_of_heat_capacity_that_carries_half_the_heat": 0.71}, "frequency_below_which_heat_is_carried_cm-1": {"50%": 52, "90%": 250}, "percent_of_heat_by_frequency_cm-1": {"0 to 50": 47, "50 to 100": 25, "100 to 150": 8, "150 to 200": 5, "200 to 250": 5, "250 to 300": 3, "300 to 350": 3, "over 350": 4}, "percent_of_heat_by_branch": {"1": 26, "2": 21, "3": 24, "4": 1, "5": 2, "6": 3, "7 to 21": 24}, "modes_that_carry_the_most_heat": [{"branch": 1, "at": "q = (1/15, 0, 0)", "equivalent_wavevectors": 4, "frequency_cm-1": 16, "speed_km_per_s": 3.4, "lifetime_ps": 110, "percent_of_heat": 5.8}, {"branch": 3, "at": "q = (1/15, 0, 1/3)", "equivalent_wavevectors": 8, "frequency_cm-1": 46, "speed_km_per_s": 5.2, "lifetime_ps": 16, "percent_of_heat": 4.4}, {"branch": 3, "at": "q = (1/15, 0, 0)", "equivalent_wavevectors": 4, "frequency_cm-1": 29, "speed_km_per_s": 5.7, "lifetime_ps": 26, "percent_of_heat": 3.7}, {"branch": 3, "at": "q = (0, 0, 1/3)", "equivalent_wavevectors": 2, "frequency_cm-1": 38, "speed_km_per_s": 5.4, "lifetime_ps": 29, "percent_of_heat": 2.9}, {"branch": 1, "at": "q = (1/15, 1/15, 0)", "equivalent_wavevectors": 4, "frequency_cm-1": 23, "speed_km_per_s": 3.3, "lifetime_ps": 58, "percent_of_heat": 2.6}, {"branch": 1, "at": "q = (1/15, 0, 1/3)", "equivalent_wavevectors": 8, "frequency_cm-1": 28, "speed_km_per_s": 3.2, "lifetime_ps": 24, "percent_of_heat": 2.5}, {"branch": 3, "at": "q = (1/15, 1/15, 1/3)", "equivalent_wavevectors": 8, "frequency_cm-1": 52, "speed_km_per_s": 5.0, "lifetime_ps": 10, "percent_of_heat": 2.2}, {"branch": 1, "at": "q = (0, 0, 1/3)", "equivalent_wavevectors": 2, "frequency_cm-1": 23, "speed_km_per_s": 3.2, "lifetime_ps": 60, "percent_of_heat": 2.1}], "heat_capacity_weighted_anharmonic_linewidth_percent_of_frequency": 3.9, "that_linewidth_without_four_phonon_scattering_percent": 2.5, "cubic_forces_at_classical_thermal_displacements_percent_of_harmonic": 16, "four_phonon_percent_of_heat_carrying_phonons_scattering": 14, "tunnelling_percent_of_conductivity": 8}, "structure": {"cell": {"a": 4.565, "c": 16.026}, "sites": [["Ca", "2a", 0, 0, 0], ["Ca", "2a", 0, 0, 0.3506], ["Ca", "4b", 0, 0.5, 0.1572], ["Sb", "2a", 0, 0, 0.8033], ["P", "2a", 0, 0, 0.5309], ["O", "2a", 0, 0, 0.1444]], "relaxed_in": "r²SCAN", "starting_structure": "a calculated one from the Open Quantum Materials Database"}, "ground_state": {"method": "r²SCAN", "program": "dft", "energy_above_hull_meV_per_atom": 5, "magnetic_order": "none"}, "notes_on_the_results": {"notes": ["The conductivity would be 18% higher without four-phonon scattering, and unchanged in the relaxation-time approximation.", "Our own correction for the longest sound waves, which phono3py's mesh samples poorly, gives 13% of the conductivity.", "The grains' walls are taken to scatter every phonon. The conductivity in grains includes 0.22 W/(m K) of tunnelling, which was calculated again with the walls' scattering added to the modes' widths. The values by axis within one grain include tunnelling.", "Tunnelling isn't calculated again for the mean values without four-phonon scattering and with one isotope of each element, but is held at 0.22 W/(m K).", "By the fitted force constants, the lowest optical mode at Γ is 96 cm⁻¹, moving the atoms mostly perpendicular to c, with 58% of its kinetic energy on Ca (53% on Ca1) and 40% on Sb; and the lowest mode of the waves that double the cell, at the zone-boundary point q = (0, 0, 1), is 53 cm⁻¹, moving the atoms mostly perpendicular to c, with 55% of its kinetic energy on Sb and 35% on Ca (25% on Ca3). A mode can be low because its atoms are heavy, so these shares needn't show which atom is held most loosely.", "A separate calculation of its harmonic spectrum, by frozen waves, found no imaginary mode at its own wavevectors."]}, "run_times": {"this_property": ["Drawing of randomly displaced supercells: 1 s on 4 vCPUs (AMD EPYC).", "r²SCAN single point, 142 runs: from 12 s (21 atoms, 12 k-points) to 33 s (35 atoms, 8 k-points) on 4 vCPUs (AMD EPYC), summing to 48 min.", "r²SCAN single point, 10 runs: from 10 s (35 atoms, 12 k-points) to 24 s (35 atoms, 3×3×3 k-mesh) on 16 vCPUs (AMD EPYC), summing to 2.3 min.", "r²SCAN DFPT permittivity and Born charges with their ground state (7 atoms, 100 k-points, 1,600-point k-mesh for the density and further k-points of its own for the field's response): 2.4 min on 4 vCPUs (AMD EPYC).", "phono3py and FourPhonon, phonon Boltzmann transport with three-phonon scattering and randomly sampled four-phonon processes, after a fit of force constants to given forces (7 atoms, 1,350 three-phonon q-points): 2.6 min on 16 vCPUs (AMD EPYC).", "Together these used 4.7 vCPU-hours."]}}